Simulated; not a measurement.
{"formula": "YPd", "space_group": "Cmcm", "property": "optical response and colour of a metal", "method": {"name": "r²SCAN", "program": "dft", "known_error": "In our tests on 21 metals, its reflectance near 633 nm missed the measured one by 4 percentage points in the median, but by 19 to 28 in copper, TiN and AuAl₂, and in an earlier test by 38 in VN."}, "notes": ["The spectrum is that of independent particles, without local fields or spin–orbit coupling. The free electrons' damping isn't calculated, but taken as 0.1 eV. The transitions between bands are smeared by 0.1 eV, and their lifetimes, which would smooth peaks and dips, are left out.", "A reflectance is a flat surface's at normal incidence, and the colour is that of its mirror reflection in daylight. They and ε are means over polarisations. The film is free-standing and has that mean ε, and the sunlight is AM1.5G. The sphere is far smaller than the wavelength, and a value for a range is a mean over photon energy.", "The lowest plasmon is taken as the first energy at which ε₁ rises through zero with an ε₂ under 2, or under 5 if that zero is sharp. The strongest peak of energy loss can lie far higher. Over 8 eV ε₁ often grazes zero, so the plasmon can be many eV wide, and another zero could have counted. Its energy hasn't been tested against measurement."], "values": {"unscreened_plasma_energy_of_free_electrons_eV": 4.76, "least_unscreened_plasma_energy_over_polarisations_eV": 3.61, "polarisation_of_plasmon_and_onset": "along c", "lowest_plasmon_eV": 11.4, "interband_onset_eV": null, "reflectance_percent": {"450 nm": 44, "550 nm": 52, "633 nm": 54, "650 nm": 55}, "permittivity_at_633_nm": {"ε1": -2.9, "ε2": 15}, "interband_ε2": {"0.5 eV": 20, "0.75 eV": 30, "1 eV": 25, "1.25 eV": 20, "1.5 eV": 18, "2 eV": 14, "3 eV": 8.5, "5 eV": 6.8}, "plasmonic_quality_−ε1/ε2_at_633_nm": 0.2, "colour_CIELAB": {"L*": 77, "a*": -1, "b*": 8, "C*": 8}, "sunlight_absorbed_by_an_opaque_piece_percent": 43, "daylight_through_a_10_nm_film_percent": 32, "width_of_hyperbolic_range_eV": 0.0, "absorption_of_a_small_sphere_in_water_um2_per_um3": {"400 to 700 nm": 22, "700 to 1350 nm": 7.1}, "mean_interband_ε2_from_800_to_2500_nm": 23}, "structure": {"cell": {"a": 3.726, "b": 10.484, "c": 4.568}, "sites": [["Y", "4c", 0, 0.1371, 0.25], ["Pd", "4c", 0, 0.4146, 0.25]], "relaxed_in": "r²SCAN", "starting_structure": "a calculated one from the Materials Project"}, "ground_state": {"method": "r²SCAN", "program": "dft", "energy_above_hull_meV_per_atom": 0, "magnetic_order": "none"}, "notes_on_the_results": {"notes": ["The free electrons' plasma energy is 4.76 eV (4.8 along a, 3.6 along b and 5.7 along c). The plasmon is given for light polarised along c, where the crystal conducts best. That polarisation's ε₁ first rises through zero at 2.44 eV, but with an ε₂ of 7.4 that is too damped to count as a plasmon. The lowest zero that is sharp, or has little loss, is the plasmon at 11.40 eV.", "Up to 8 eV, the mean ε₂ of the transitions between bands has a local peak of 30 at 0.8 eV. For light polarised along c, the ε₂ of the transitions between bands is already over 1 at 0.3 eV, the lowest energy that is looked at, so no onset is given. A clear window, in which it stays under 1 just above the plasmon, is looked for only where the plasmon lies under 5 eV.", "At 633 nm, by axis, ε is −6.5 + 17i along a, 0.83 + 17i along b and −3.2 + 11i along c. Depending on the polarisation, it reflects 60% along a, 50% along b and 51% along c, a contrast of 9 points by the unrounded values.", "The absorption of a small sphere of it in water has no strong, clear peak between 0.5 and 5 eV, but rises to 74 μm² per μm³ by 5 eV. The sphere's plasmon needs ε₁ near −3.5 and a small ε₂.", "From 2.45 eV to 3.46 eV, ε₁ is negative for one polarisation and positive for another, and that is the widest of several such stretches. But to count as hyperbolic it has to be larger in size than ε₂ in both, and no such range is 0.05 eV wide. Within that stretch it comes nearest at 2.89 eV, where ε is −3.1 + 8.7i along a, −0.93 + 9.0i along b and 2.9 + 8.0i along c."]}, "run_times": {"this_property": ["r²SCAN single point with independent-particle optics (4 atoms, 756 k-points, 46 empty bands): 8.9 min on 4 vCPUs (Intel Xeon)."]}}